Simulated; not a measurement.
{"formula": "Fe2RuGa", "space_group": "F-43m", "property": "magnetic ground state among collinear orders", "method": {"name": "r²SCAN", "program": "dft", "known_error": "On metals of V to Ni other than oxides and halides in our tests, it told rightly whether a magnet has a net moment or is an antiferromagnet in 82 of 96, made strong magnets' net moments 14% too large on average, and gave moments to 13 of 22 that have no magnetic order. Its competing phases and elements may have used any of our builds. Put on one zero, their energies agreed within 0.13 meV per atom in nine of ten, but about one magnetic run in fifty ended in another state."}, "notes": ["The moments are spins alone, and a site's is that within a sphere whose radius is about 0.4 of its atom's shortest bond.", "A label such as Fe1 counts that element's sites, in the structure's order.", "Moments that are too large can reverse the polarisation's sign, as they do in iron.", "r²SCAN puts the magnetic metals Cr, Fe and Co too low in energy beside many of their compounds, so one that has been made can seem unstable, most of all where that element is among its competing phases.", "In our tests r²SCAN made most magnetic metals' net moments too large, a few by over half. A weak moment can be several times too large, and even a large one may not be real."], "caution": "Some of these results are doubtful; see the notes after them.", "structure": {"cell": {"a": 5.893}, "sites": [["Fe", "4a", 0, 0, 0], ["Fe", "4c", 0.25, 0.25, 0.25], ["Ru", "4b", 0.5, 0.5, 0.5], ["Ga", "4d", 0.75, 0.75, 0.75]], "relaxed_in": "r²SCAN", "starting_structure": "a calculated one from the Open Quantum Materials Database"}, "values": {"magnetic_order": "ferromagnetic", "kind_of_order_is_decided_in_this_method": true, "net_moment_μB_per_formula_unit": 5.98, "magnetisation_T": 1.36, "site_moments_μB": {"Fe1": 2.76, "Fe2": 2.91, "Ru": 0.63, "Ga": -0.06}, "spin_polarisation_at_fermi_level_percent": -54, "list_of_orders": [{"order": "parallel spins", "energy_meV_per_magnetic_atom": 0}, {"order": "spins opposed in 1/4 of the Fe1–Fe2 pairs at 2.55 Å, none of the Fe2–Fe2 pairs at 4.17 Å and 1/4 of the Fe1–Fe2 pairs at 4.89 Å", "energy_meV_per_magnetic_atom": 74}, {"order": "spins opposed in 1/4 of the Fe1–Fe2 pairs at 2.55 Å, half of the Fe2–Fe2 pairs at 4.17 Å and 3/4 of the Fe1–Fe2 pairs at 4.89 Å", "energy_meV_per_magnetic_atom": 82}, {"order": "spins opposed in all of the Fe1–Fe2 pairs at 2.55 Å, none of the Fe2–Fe2 pairs at 4.17 Å and all of the Fe1–Fe2 pairs at 4.89 Å", "energy_meV_per_magnetic_atom": 360}]}, "ground_state": {"method": "r²SCAN", "program": "dft", "energy_above_hull_meV_per_atom": 43}, "notes_on_the_results": {"notes": ["By their coarse meshes of k-points, the list's energies can be several meV off.", "The polarisation is averaged over about 0.1 eV, and is negative since it favours the minority spin.", "This is the lowest state found from 11 collinear starts. The list's distances and energies, per Fe, are from rougher runs with fewer k-points, on the structure relaxed from parallel spins. With the two compared states relaxed and with the full k-points, the best other state (spins opposed in 1/4 of the Fe1–Fe2 pairs at 2.55 Å, half of Fe2–Fe2 at 4.17 Å and 3/4 of Fe1–Fe2 at 4.89 Å) lies 65 meV per Fe higher. The list leaves out further states, from +93 up."]}}